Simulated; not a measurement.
{"formula": "C8H6AgF6N4P", "space_group": "Fdd2", "property": "band gap", "method": {"name": "HSE06, without phonons or spin–orbit coupling, but for the values that name the coupling", "program": "dft", "known_error": "In our tests on 80 compounds of Cu or Ag, HSE06 missed the measured gap by 0.35 eV on average, and was usually too narrow."}, "notes": ["HSE06's band edges were sought on its k-mesh, at points where the ground state's bands lie at or near their edges, and where its own levels pointed to a narrower gap. So a place that symmetry doesn't fix is usually taken from those bands, and is only rough.", "Coordinates of k are in the reciprocal axes of the conventional cell."], "structure": {"cell": {"a": 9.018, "b": 17.513, "c": 14.215}, "sites": [["Ag", "8a", 0, 0, 0.0133], ["C", "16b", 0.0526, 0.2349, 0.629], ["C", "16b", 0.0715, 0.0198, 0.3419], ["C", "16b", 0.0815, 0.1568, 0.1047], ["C", "16b", 0.0864, 0.0955, 0.3143], ["P", "8a", 0, 0, 0.6215], ["N", "16b", 0.0331, 0.3819, 0.5693], ["N", "16b", 0.0758, 0.2281, 0.1366], ["H", "16b", -0.0076, 0.1281, 0.2887], ["H", "16b", 0.0567, 0.1773, 0.6563], ["H", "16b", 0.0633, 0.3771, 0.3593], ["F", "16b", 0.0164, 0.0646, 0.7016], ["F", "16b", 0.0154, 0.065, 0.5409], ["F", "16b", 0.0714, 0.2385, 0.8709]], "relaxed_in": "r²SCAN+rVV10", "starting_structure": "a measured one from the Crystallography Open Database"}, "values": {"band_gap_eV": 3.74, "gap_type": "direct", "valence_top_at": "near k = (0.31, 0, 0)", "conduction_bottom_at": "near k = (0.31, 0, 0)", "least_direct_gap_eV": 3.74, "band_gap_with_spin_orbit_eV": 3.71}, "ground_state": {"method": "r²SCAN+rVV10", "program": "dft", "energy_above_hull_meV_per_atom": 208, "band_gap_eV": 2.58, "magnetic_order": "none"}, "notes_on_the_results": {"notes": ["The conduction bands are as low at Γ, to within 0.01 eV.", "The gap with spin–orbit coupling is HSE06's, less the 0.03 eV that the coupling takes from the gap in r²SCAN on this structure.", "The remaining notes are on the crystal's structure and ground state.", "Its volume ends 8% smaller and its cell's c ends 8% shorter than in the measured structure from which it began."]}, "run_times": {"this_property": ["HSE06 single point with band energies (52 atoms, 3×3×3 k-mesh, bands at 7 k-points): 59 s on 32 vCPUs (AMD EPYC).", "r²SCAN single point (52 atoms, 16 k-points): 26 s on 4 vCPUs (AMD EPYC).", "r²SCAN single point (52 atoms, 72 k-points): 19 s on 16 vCPUs (AMD EPYC).", "r²SCAN single point with band energies, 2 runs (52 atoms, 16 k-points): 28 s (bands at 34 k-points) and 38 s (bands at 52 k-points) on 16 vCPUs (AMD EPYC).", "r²SCAN+SOC single point with band energies (52 atoms, 16 k-points, with a search for the band edges over many further k-points): 2.4 min on 16 vCPUs (AMD EPYC).", "Together these used 95 vCPU-minutes.", "Of these, the runs added for a study of the band edges with spin–orbit coupling (methods run: r²SCAN, r²SCAN+SOC) used 63 vCPU-minutes.", "A calculation may also rest on runs that weren't added for it."]}}